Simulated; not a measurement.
{"formula": "CoNi2Ga6", "space_group": "P-3m1", "property": "magnetic ground state among collinear orders", "method": {"name": "r²SCAN", "program": "dft", "known_error": "On metals of V to Ni other than oxides and halides in our tests, it told rightly whether a magnet has a net moment or is an antiferromagnet in 82 of 96, made strong magnets' net moments 14% too large on average, and gave moments to 13 of 22 that have no magnetic order. Its competing phases and elements may have used any of our builds. Put on one zero, their energies agreed within 0.13 meV per atom in nine of ten, but about one magnetic run in fifty ended in another state."}, "notes": ["The moments are spins alone, and a site's is that within a sphere whose radius is about 0.4 of its atom's shortest bond.", "r²SCAN puts the magnetic metals Cr, Fe and Co too low in energy beside many of their compounds, so one that has been made can seem unstable, most of all where that element is among its competing phases.", "Plain r²SCAN's moments in the antiferromagnetic metals that we tested were about right where the measured ones are large, but 1 to 2 μB too high where those are about 2 μB or less. Plain r²SCAN also gives moments, small or large, to many metals that have no magnetic order."], "caution": "Some of these results are doubtful; see the notes after them.", "structure": {"cell": {"a": 3.97, "c": 9.754}, "sites": [["Co", "1a", 0, 0, 0], ["Ni", "2d", "1/3", "2/3", 0.3337], ["Ga", "2c", 0, 0, 0.2474], ["Ga", "2d", "1/3", "2/3", 0.0819], ["Ga", "2d", "1/3", "2/3", 0.5834]], "relaxed_in": "r²SCAN", "starting_structure": "a calculated one from the Alexandria database"}, "values": {"magnetic_order": "antiferromagnetic", "kind_of_order_is_decided_in_this_method": false, "net_moment_μB_per_formula_unit": 0.0, "site_moments_μB": {"Co": [0.32, -0.32]}, "list_of_orders": [{"order": "the ground state's order (spins opposed in 2/3 of the Co–Co pairs at 3.98 Å and all at 9.72 Å)", "energy_meV_per_magnetic_atom": -3.9}, {"order": "no moments", "energy_meV_per_magnetic_atom": 0}]}, "ground_state": {"method": "r²SCAN", "program": "dft", "energy_above_hull_meV_per_atom": 86}, "notes_on_the_results": {"notes": ["By their coarse meshes of k-points, the list's energies can be several meV off.", "The magnetic order is undecided, since the lowest states are too close to rank with confidence. The values are for one of them. Spins are opposed in 2/3 of the Co–Co pairs at 3.97 Å. The spins form alternating (011) layers, 3.2 Å apart. Only some starts reach its moments, and DFT often gives such a metal moments that the real one lacks, so this one's may not be real.", "This is the lowest state found from six collinear starts. The list's distances and energies, per Co, are from rougher runs with fewer k-points, on the structure relaxed from parallel spins. With the two compared states relaxed and with the full k-points, this state lies 0.8 meV per Co below the state without moments."]}}